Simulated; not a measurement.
{"film": "amorphous In–Zn oxide (In:Zn = 2:1)", "defect": "one H in an oxygen vacancy", "method": "Plane-wave PAW DFT in VASP 6.6.1, with the potentials In_d, Ga_d_GW, Zn, O and H, at 450 eV, in a periodic amorphous cell of about 72 metal atoms, made self-consistent at the one k-point (¼, ¼, ¼). Each run begins with a rough one in PBEsol, which in a charged cell gives a BRMIX warning, as it starts from neutral atoms. Every run is a single point at a structure that r²SCAN relaxed in our DFT code, in a cell that a learned potential had quenched. A defect's structure is a minimum from a search about one site. It needn't be the lowest there, nor its charge the stable one. The cell has one defect for about 100 O, and a uniform background cancels any charge. Its O are matched to the perfect film's by the least movement, which also names any vacant site, and a distance from the defect is from the nearest of that site and its H. r²SCAN and LAK are meta-GGAs, and HSE06 is a screened hybrid. A quadrupole coupling, as NMR sees it, is C_Q = eQV_zz/h, where V_zz is the largest principal value in size of the electric field gradient at the nucleus, with the atoms at rest and no spin. η is that tensor's asymmetry, from 0 to 1, and near 1 the sign of C_Q means little. Q is 2.85783 for ²H, −25.58 for ¹⁷O, 772 for ¹¹⁵In, 107 for ⁷¹Ga and 122 for ⁶⁷Zn, in mb (Pyykkö, Mol. Phys. 116, 1328, 2018), the last good to 8%. The cores are frozen, so their polarisation is left out. The atoms described are any H, any hydroxyl's O, the nearest metal to any H on metal and, where electrons are trapped, the nearby metal or pair of metals whose spheres gain most s electrons in r²SCAN. Beside an H, those must also match the metals that hold the electrons in our DFT code. If that leaves no O or no metal, the most changed one is added, which is that within 4 Å whose 1s level the defect moves most, up or down. In, Ga and Zn count as bonded to O within 2.65, 2.35 and 2.5 Å, and to H within 2.45, 2.2 and 2.25, and H to O within 1.3.", "film's_making": "The film is modelled by 8 cubic, periodic and stoichiometric cells of 168 atoms, with no surface and no hydrogen of their own. A learned potential cooled each from a melt, at 30 K/ps from 1,900 to 700 K, at no pressure. Most compositions were cooled more slowly, but those like this one then tend to crystallise. r²SCAN relaxed the cells to zero pressure, though a cube keeps a shear stress of about 1 GPa, and aged them: it put a vacancy (neutral, and +2) or a proton at each O, or a hydride beside each metal atom, relaxed, undid that and relaxed again, and kept any form that was over 0.04 eV lower with no O–O or metal–metal bond. A wider search can still find lower ones. A sputtered or ALD film isn't made so, and its structure may differ.", "known_errors": "Against PySCF's r²SCAN with all electrons in 11 small molecules, the gradients at In, Ga and Zn were on average 10 to 12% too small with the usual potentials, and 2 to 4% with semicore ones, which free the next s and p shells. With either they were about 4% too small at O, and 3% too large at H. In four cells of amorphous InGaZnO₄, semicore potentials raised In's by 10%, Ga's by 9% and Zn's by 4%. No value here is corrected for that. In five defects' cells with the usual potentials, a cutoff of 600 eV or four k-points moved an element's in r²SCAN by under 1% on average. No larger cell was tried, and no second code has repeated a film.", "lab_check": "Against seven measured couplings of Zn, Ga and O in crystalline oxides and hydroxides, r²SCAN's median miss was 20%, which misses our bar of 15%, LAK's 20% and HSE06's 18%. r²SCAN's were 20 to 26% too small at three Ga, 43% at the one Zn, and up to 17% too large at three O. With semicore potentials, which we tried afterwards, its median miss was 18%. We found none at In or H, or in a film.", "series": "Quadrupole couplings: single H atoms in oxygen vacancies in amorphous In–Zn oxide (In:Zn = 2:1)", "cell": {"name": "cell 2, site 156", "atoms_with_no_defect": "In48 Zn24 O96", "side_Å": 13.0, "film's_density_g/cm³": 6.48}, "charge": "+1", "hydrogen_is": "H on metal", "metals_about_the_vacant_site_in_the_perfect_film": "In3Zn", "atoms_within_4_Å_of_the_defect_or_described_below,_by_their_numbers_in_this_cell,_xyz_in_Å": "the vacant site: 0.58 0.25 0.55; H 167: 0.00 0.00 0.00; Zn 48: -1.23 1.25 -0.05; O 145: 1.78 0.64 1.87; In 43: 0.97 -1.01 -1.19; In 9: -0.08 0.03 2.69; In 31: 1.94 2.04 0.31; O 115: 0.11 2.52 -0.57; O 143: -1.40 -1.48 -1.61; O 123: -0.46 -1.87 1.86; O 134: -1.38 1.61 1.91; O 151: 1.95 0.86 -1.94; O 107: 3.07 -1.39 -0.77; O 150: 0.83 -3.09 -0.81; Zn 50: 0.50 2.12 -2.51; O 104: -2.86 1.35 -1.02; Zn 69: 0.88 -3.03 1.20; O 158: 1.30 3.54 1.78; O 111: 4.00 1.55 0.18; In 33: -3.40 -0.77 -1.19; O 72: 0.88 -1.31 -3.38; O 162: -1.02 1.28 -3.37; Zn 66: 2.50 0.76 3.74; O 149: -3.68 -0.68 0.99; O 126: 2.52 -2.71 2.15; Zn 51: -3.06 0.53 2.44; O 74: 0.76 0.51 4.51; In 30: -0.81 3.72 1.96", "nuclei": [{"nucleus": "²H of atom 167", "is": "an H on metal", "neighbours_(and_how_many_O_each_metal_has)": "Zn at 1.76 Å (3 O), In at 1.84 Å (5 O); nearest O at 2.59 and 2.60 Å", "C_Q_MHz": {"r²SCAN": 0.063, "LAK": 0.065, "HSE06": 0.066}, "η": {"r²SCAN": 0.23, "LAK": 0.23, "HSE06": 0.23}}, {"nucleus": "¹⁷O of atom 126", "is": "the most changed O within 4 Å", "neighbours_(and_how_many_O_each_metal_has)": "Zn at 1.92 Å (4 O), In at 2.04 Å (5 O), In at 2.09 Å (5 O)", "from_the_defect_Å": 3.88, "in_the_perfect_film": "Zn at 1.99 Å (4 O), In at 2.10 Å (5 O), Zn at 2.12 Å (4 O), In at 2.23 Å (6 O)", "moved_from_there_Å": 0.74, "in_the_perfect_film_in_r²SCAN": {"C_Q_MHz": 2.03, "η": 0.41}, "C_Q_MHz": {"r²SCAN": 5.46, "LAK": 4.92, "HSE06": 5.77}, "η": {"r²SCAN": 0.56, "LAK": 0.6, "HSE06": 0.57}}, {"nucleus": "⁶⁷Zn of atom 48", "is": "the nearest metal to an H on metal", "neighbours": "O at 1.90, 1.92 and 2.00 Å; H at 1.76 Å; nearest metal Zn at 3.13 Å", "from_the_defect_Å": 1.76, "in_the_perfect_film": "O at 1.91, 1.92, 2.05 and 2.09 Å; nearest metal In at 3.01 Å", "moved_from_there_Å": 0.16, "in_the_perfect_film_in_r²SCAN": {"C_Q_MHz": 23.9, "η": 0.77}, "C_Q_MHz": {"r²SCAN": 21.4, "LAK": 21.2, "HSE06": 21.5}, "η": {"r²SCAN": 0.94, "LAK": 0.96, "HSE06": 0.97}}], "other_atoms_within_4_Å": {"columns": "the atom (and its neighbours), its distance from the defect in Å, C_Q in MHz in the perfect film in r²SCAN, the same here in r²SCAN, LAK and HSE06, and η here in r²SCAN", "rows": ["O 145 (In2Zn, was In3Zn) 1.82 -0.90 4.47 4.12 4.74 0.53", "In 43 (5 O and 1 H, was 6 O) 1.84 93 168 167 177 0.92", "In 9 (5 O) 2.24 -138 -148 -146 -160 0.69", "In 31 (6 O) 2.26 -208 259 258 273 0.76", "O 115 (InZn3) 2.58 1.26 1.89 1.80 1.96 0.86", "O 143 (In4) 2.60 -1.81 3.41 3.29 3.49 0.52", "O 123 (In2Zn) 2.68 2.63 4.09 3.75 4.35 0.46", "O 134 (In2Zn2) 2.75 -3.60 -2.95 -2.80 -3.14 0.31", "O 151 (In4Zn, was In3Zn) 2.88 -1.88 -2.03 -1.95 -2.13 0.43", "O 107 (In3Zn) 3.26 -2.62 -2.02 -1.90 -2.18 0.82", "O 150 (In3Zn) 3.30 2.76 2.74 2.52 2.98 0.83", "Zn 50 (4 O, was 5 O) 3.32 11.9 14.5 14.8 14.9 0.94", "O 104 (InZn3) 3.33 1.37 -1.30 -1.19 -1.35 0.84", "Zn 69 (4 O) 3.35 24.2 27.0 27.3 27.3 0.39", "O 158 (In3Zn) 3.59 3.02 3.35 3.18 3.51 0.06", "O 111 (In4) 3.67 4.22 3.64 3.51 3.75 0.77", "In 33 (6 O) 3.68 186 218 215 230 0.47", "O 72 (In3Zn) 3.73 -0.96 -1.08 -1.03 1.12 0.98", "O 162 (In2Zn2) 3.74 2.10 2.29 2.19 2.41 0.39", "Zn 66 (4 O) 3.75 21.1 15.6 15.8 16.1 0.55", "O 149 (In2Zn2) 3.87 2.42 1.99 1.81 2.02 0.81", "Zn 51 (4 O) 3.95 -17.6 -13.2 -13.5 -13.7 0.46", "O 74 (InZn2) 3.97 -4.97 3.99 3.75 4.16 0.54", "In 30 (5 O) 4.00 -110 -83 -83 -88 0.53"]}, "run_times": ["r²SCAN ground state, with core levels and field gradients, in VASP, 2 runs (168 atoms): 731 to 1,031 s each on 16 vCPUs (AMD EPYC).", "LAK ground state, with core levels and field gradients, in VASP (168 atoms): 790 s on 16 vCPUs (AMD EPYC).", "HSE06 ground state, with core levels and field gradients, in VASP (168 atoms): 4,052 s on 16 vCPUs (AMD EPYC)."]}